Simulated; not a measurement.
{"formula": "Ag7Au2Al2", "space_group": "C2/m", "property": "Bader charges", "method": {"name": "r²SCAN, with Bader's analysis of the density", "program": "our DFT code", "known_error": "In our tests on over 100 crystals, our DFT code's and VASP's mean charges of an element differed by 0.01 e in the median, and by about 0.3 e at most, in perchlorates, where our DFT code's match a calculation with all the electrons."}, "notes": ["Sites are numbered by element in the order of the structure's list, and are given only where an element's atoms differ by 0.05 e or more.", "A Bader charge is not an oxidation state: in a salt it's usually smaller, and in an alloy it also counts how the atoms share the space.", "Our own script averages the atoms' charges, and gives any maximum of the density on a bond between two like atoms of a non-metal or metalloid to those atoms.", "Electrons between the atoms, as in an electride, count as an atom's unless the density has a maximum there.", "The values leave out spin–orbit coupling."], "values": {"mean_charges_e": {"Ag": -0.13, "Au": -1.17, "Al": 1.62}, "charges_of_unlike_sites_e": {"Ag1": -0.04, "Ag2": -0.15, "Ag3": -0.14}, "mean_basin_volumes_Å3": {"Ag": 18.3, "Au": 22.7, "Al": 8.3}}, "structure": {"cell": {"a": 5.577, "b": 8.161, "c": 8.35, "beta": 92.55}, "sites": [["Ag", "2a", 0, 0, 0], ["Ag", "4i", 0.2507, 0, 0.709], ["Ag", "8j", 0.1244, 0.3104, 0.8562], ["Au", "4h", 0, 0.2543, 0.5], ["Al", "4i", 0.2278, 0, 0.3782]], "relaxed_in": "r²SCAN", "starting_structure": "a calculated one from the Alexandria database"}, "ground_state": {"method": "r²SCAN", "program": "our DFT code", "energy_above_hull_meV_per_atom": 74, "magnetic_order": "none"}, "run_times": {"this_property": ["Our DFT code, r²SCAN single point with Bader charges (11 atoms, 486 k-points): 19 s on 16 vCPUs (AMD EPYC)."]}}